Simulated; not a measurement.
{"formula": "V3OF11", "space_group": "P1", "property": "orbital make-up of the electronic states", "method": {"name": "r²SCAN+U+rVV10 (U = 1 eV on V), with Löwdin's projections of the states", "program": "our DFT code", "known_error": "In our tests on eleven compounds of Cr to Ni, VASP's U, which acts on other orbitals than our DFT code's, gave the d states 1 to 9 points more of the valence edge, in one made the lowest empty state another band's, and moved the d states' centre up by up to 0.4 eV and the anion's p down by up to 0.6 in the five where those were compared, while another choice of orbitals often changes a share by 10 to 60% of itself."}, "notes": ["Our DFT code projects the states on free atoms' orbitals, made orthogonal by Löwdin's method, and our own script averages over energy, so counts and shares are approximate.", "A shell's centre is the mean energy of the middle 80% of its filled states, over all its element's atoms, and its marks are the means around their 10% and 90% points. Its count includes its share of the bonds, so a formally empty shell has one too.", "What a shell has below the lowest energy that is counted, as in the 2s bands of N, O and F, is left out, so its count can be short.", "Energies are from the valence-band top, and states are counted down to −12 eV. A shell may have gaps between its marks, so its centre is a mean and needn't be a level. Weight in a distant band can pull a mark far out, and the centre too.", "The U lowers the filled states of the shell that it acts on and raises the empty ones, so these figures depend on its size.", "The shares of the highest filled and the lowest empty state are means over any states that are degenerate with them. Those within 0.3 eV can differ, since a flatter band nearby can outweigh that state.", "The rest of the states lies in shells that aren't named, such as most elements' outer s, or in no orbital, as between the atoms. Most metals' empty p shells aren't projected on, so their neighbours' counts and shares take in part of that weight.", "The remaining notes are on the crystal's structure and ground state.", "In our tests on five chlorides and bromides, the gap in r²SCAN with a U was up to 1.5 eV too narrow. We have tested no fluoride, whose gap may be several eV too narrow.", "r²SCAN+U+rVV10 can choose the wrong magnetic order, or give one to a crystal that really has none.", "A U can give moments to a compound with one d electron that really has none, as it does the metal SrVO₃, and VO₂, whose ions really pair."], "caution": "The crystal's structure or ground state is in some doubt; see the notes after the results.", "structure": {"cell": {"a": 4.86, "b": 5.404, "c": 7.503, "alpha": 99.9, "beta": 111.97, "gamma": 91.61}, "sites": [["V", "1a", 0, 0, 0], ["V", "1a", 0.0472, 0.194, 0.6479], ["V", "1a", 0.5, 0.5625, 0.3033], ["O", "1a", 0.2978, 0.3128, 0.1614], ["F", "1a", -0.2108, 0.4089, 0.4809], ["F", "1a", 0.2769, 0.8055, 0.1664], ["F", "1a", 0.338, 0.6412, 0.4724], ["F", "1a", 0.2488, -0.0006, 0.8412], ["F", "1a", 0.2369, 0.4663, 0.8094], ["F", "1a", 0.264, 0.1435, 0.5076], ["F", "1a", 0.7834, 0.9245, 0.5003], ["F", "1a", 0.8197, 0.0938, 0.1528], ["F", "1a", 0.7515, 0.6126, 0.1946], ["F", "1a", 0.8011, 0.7283, 0.8447], ["F", "1a", 0.7984, 0.198, 0.8195]], "relaxed_in": "r²SCAN+U+rVV10 (U = 1 eV on V)", "starting_structure": "a calculated one from the Materials Project"}, "values": {"filled_shells": {"V 3d": {"electrons_per_atom": 2.7, "centre_eV": -4.63, "lower_mark_eV": -6.5, "upper_mark_eV": -0.2}, "O 2p": {"electrons_per_atom": 4.5, "centre_eV": -3.96, "lower_mark_eV": -6.1, "upper_mark_eV": -2.3}, "F 2p": {"electrons_per_atom": 5.5, "centre_eV": -4.28, "lower_mark_eV": -6.1, "upper_mark_eV": -2.8}}, "shares_within_0.3_eV_of_the_valence_band_top_percent": {"V 3d": 69, "F 2p": 29, "the rest": 2}, "shares_within_0.3_eV_of_the_conduction_band_bottom_percent": {"V 3d": 78, "F 2p": 19, "O 2p": 2, "the rest": 2}, "shares_of_the_highest_filled_state_percent": {"V 3d": 67, "F 2p": 32, "the rest": 2}, "shares_of_the_lowest_empty_state_percent": {"V 3d": 79, "F 2p": 15, "O 2p": 4, "the rest": 2}, "other_spins_edge_below_the_valence_band_top_eV": 2.22, "other_spins_edge_above_the_conduction_band_bottom_eV": 0.32, "top_and_bottom_have_opposite_spins": false}, "ground_state": {"method": "r²SCAN+U+rVV10", "program": "our DFT code", "energy_above_hull_meV_per_atom": 35, "magnetic_order": "ferromagnetic", "kind_of_order_is_decided_in_this_method": false}, "notes_on_the_results": {"notes": ["The remaining notes are on the crystal's structure and ground state.", "The crystal's relaxation moved far from the starting structure.", "Another structure of this formula, one from the Materials Project in space group Pc, lies 33 meV per atom below the crystal.", "The magnetic order is undecided, since the lowest states are too close to rank with confidence.", "The electrons with a U may settle in several states, and this is the lowest that a search found in this cell."]}, "run_times": {"this_property": ["Our DFT code, r²SCAN+U+rVV10 single point with density of states (15 atoms, 120 k-points, 1,056-point k-mesh for the density of states, spin-polarised): 2.9 min on 16 vCPUs (Intel Xeon)."]}}